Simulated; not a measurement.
{"formula": "Li7TaO6", "space_group": "R3", "property": "electric field gradients and quadrupole couplings", "method": {"name": "r²SCAN", "program": "dft", "known_error": "In our tests on 74 crystals, 83 quadrupole couplings of various elements lay typically 10% from the measured ones, and within 25% four times in five, though small ones can be far off."}, "notes": ["The gradients are for atoms at rest. Vzz is the tensor's principal value of largest size. A coupling is the size of eQVzz/h, for the isotope's tabulated quadrupole moment Q (Stone, IAEA, INDC(NDS)-0833, 2021). A site's number counts its element's sites in the structure's order.", "Spin–orbit coupling is left out, which can move the gradients at and beside Ta. In our tests it moved some heavy elements' by next to nothing, and Bi's in Bi₂Se₃ by over half.", "The remaining notes are on the crystal's structure and ground state.", "In a wide-gap oxide of Ti, V, Nb, Ta, Mo or W, the gap in r²SCAN is typically 0 to 15% below the measured edge of absorption, by our tests."], "caution": "Some of these results are doubtful; see the notes after them.", "values": {"sites": {"Li1": {"Vzz_1e21_V_per_m2": 0.107, "asymmetry": 0.0, "Vzz_axis": "along c", "isotope": "7Li", "quadrupole_coupling_size_MHz": 0.103, "highest_NQR_line_MHz": 0.052}, "Li2": {"Vzz_1e21_V_per_m2": -0.164, "asymmetry": 0.71, "Vzz_axis": "towards a neighbouring O", "isotope": "7Li", "quadrupole_coupling_size_MHz": 0.159, "highest_NQR_line_MHz": 0.086}, "Li3": {"Vzz_1e21_V_per_m2": -0.174, "asymmetry": 0.25, "Vzz_axis": "towards a neighbouring O", "isotope": "7Li", "quadrupole_coupling_size_MHz": 0.169, "highest_NQR_line_MHz": 0.085}, "Ta": {"Vzz_1e21_V_per_m2": -6.71, "asymmetry": 0.0, "isotope": "181Ta", "quadrupole_coupling_size_MHz": 514, "highest_NQR_line_MHz": 110}, "O1": {"Vzz_1e21_V_per_m2": -0.92, "asymmetry": 0.91, "isotope": "17O", "quadrupole_coupling_size_MHz": 0.571, "highest_NQR_line_MHz": 0.153}, "O2": {"Vzz_1e21_V_per_m2": -1.47, "asymmetry": 0.48, "isotope": "17O", "quadrupole_coupling_size_MHz": 0.911, "highest_NQR_line_MHz": 0.263}}}, "structure": {"cell": {"a": 5.516, "c": 14.576}, "sites": [["Li", "3a", 0, 0, 0], ["Li", "9b", 0.0061, 0.3893, 0.4619], ["Li", "9b", 0.0161, 0.729, 0.5641], ["Ta", "3a", 0, 0, 0.3476], ["O", "9b", 0.0487, 0.6766, 0.095], ["O", "9b", 0.0556, 0.3538, 0.9322]], "relaxed_in": "r²SCAN", "starting_structure": "a calculated one from the Materials Project"}, "ground_state": {"method": "r²SCAN", "program": "dft", "energy_above_hull_meV_per_atom": 35, "magnetic_order": "none"}, "notes_on_the_results": {"notes": ["Where the asymmetry is near 1, Vzz's sign and axis say little."]}, "run_times": {"this_property": ["r²SCAN single point with electric field gradients (14 atoms, 7×7×7 k-mesh): 8 s on 4 vCPUs (AMD EPYC)."]}}